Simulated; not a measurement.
{"formula": "Ba3AgSbO6", "space_group": "R-3c", "property": "electric field gradients and quadrupole couplings", "method": {"name": "r²SCAN", "program": "dft", "known_error": "In our tests on 74 crystals, 83 quadrupole couplings of various elements lay typically 10% from the measured ones, and within 25% four times in five, though small ones can be far off."}, "notes": ["The gradients are for atoms at rest. Vzz is the tensor's principal value of largest size. A coupling is the size of eQVzz/h, for the isotope's tabulated quadrupole moment Q (Stone, IAEA, INDC(NDS)-0833, 2021).", "Spin–orbit coupling is left out, which can move the gradients at and beside Sb. In our tests it moved some heavy elements' by next to nothing, and Bi's in Bi₂Se₃ by over half.", "The remaining notes are on the crystal's structure and ground state.", "r²SCAN puts Cu's and Ag's filled d levels too high, so such a compound's gap is typically 0.8 to 1.5 eV too narrow, and can close."], "values": {"sites": {"Ag": {"Vzz_1e21_V_per_m2": -9.28, "asymmetry": 0.0}, "Ba": {"Vzz_1e21_V_per_m2": -11.5, "asymmetry": 0.49, "isotope": "137Ba", "quadrupole_coupling_size_MHz": 65.9, "highest_NQR_line_MHz": 34.2}, "Sb": {"Vzz_1e21_V_per_m2": 0.78, "asymmetry": 0.0, "Vzz_axis": "along c", "isotope": "121Sb", "quadrupole_coupling_size_MHz": 10.2, "highest_NQR_line_MHz": 3.07}, "O": {"Vzz_1e21_V_per_m2": 6.79, "asymmetry": 0.42, "isotope": "17O", "quadrupole_coupling_size_MHz": 4.2, "highest_NQR_line_MHz": 1.22}}}, "structure": {"cell": {"a": 10.209, "c": 12.312}, "sites": [["Ag", "6a", 0, 0, 0.25], ["Ba", "18e", 0.3474, 0, 0.25], ["Sb", "6b", 0, 0, 0], ["O", "36f", 0.0161, 0.1686, 0.4051]], "relaxed_in": "r²SCAN", "starting_structure": "a guess, made by putting other elements into another crystal's structure, and relaxing or resizing it with learned potentials"}, "ground_state": {"method": "r²SCAN", "program": "dft", "energy_above_hull_meV_per_atom": 0, "magnetic_order": "none"}, "notes_on_the_results": {"notes": ["By Löwdin's projections, Sb's p orbital along the axis of Vzz holds 0.62 electrons, and the two across it 0.61 each on average. These counts move charge from anions to cations, so they compare only between sites with like neighbours, and to about 0.03 electron. In our tests an imbalance of under 0.2 electron followed the gradient poorly."]}, "run_times": {"this_property": ["r²SCAN single point with electric field gradients (22 atoms, 108 k-points): 14 s on 4 vCPUs (AMD EPYC).", "r²SCAN single point (22 atoms, 108 k-points): 23 s on 4 vCPUs (AMD EPYC).", "Together these used 2.5 vCPU-minutes."]}}